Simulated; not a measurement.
{"formula": "Sr2Rh4Bi3Sb", "space_group": "P-4m2", "property": "orbital make-up of the electronic states", "method": {"name": "r²SCAN, with Löwdin's projections of the states", "program": "our DFT code", "known_error": "In our tests on 61 crystals, our DFT code and VASP agreed within 0.05 eV on a centre and 1 point on a share nine times in ten, but another choice of orbitals often changes a share by 10 to 60% of itself, and typically moves a centre by 0.1 eV, or by 0.3 for an early metal's d and 0.7 for a metal's p."}, "notes": ["Our DFT code projects the states on free atoms' orbitals, made orthogonal by Löwdin's method, and our own script averages over energy, so counts and shares are approximate.", "A shell's centre is the mean energy of the middle 80% of its filled states, over all its element's atoms, and its marks are the means around their 10% and 90% points. Its count includes its share of the bonds, so a formally empty shell has one too.", "Energies are from the Fermi level, and states are counted down to −12 eV, or −17 for Bi 6s, Bi 6p, Sb 5s and Sb 5p. A shell may have gaps between its marks, so its centre is a mean and needn't be a level. Weight in a distant band can pull a mark far out, and the centre too.", "Densities of states are of both spins, and are converged to about 5%, except beside narrow peaks and in dips. Those at the Fermi level are averaged over about 0.1 eV, so beside a steep edge they take in its tail.", "The rest of the states lies in shells that aren't named, such as most elements' outer s, or in no orbital, as between the atoms. Most metals' empty p shells aren't projected on, so their neighbours' counts and shares take in part of that weight.", "The empty d shell of Sr is projected on for the shares, and not for the counts.", "The d shell of Sr is wide enough to take in part of the neighbours' states, so its weight at the Fermi level can be too high.", "These states are calculated without spin–orbit coupling, which would split Bi 6p and Sb 5p.", "The remaining notes are on the crystal's structure and ground state.", "The magnetic orders were compared without spin–orbit coupling, which is strong on Rh, and can change which is lowest."], "caution": "The crystal's structure or ground state is in some doubt; see the notes after the results.", "structure": {"cell": {"a": 4.692, "c": 10.743}, "sites": [["Sr", "2g", 0, 0.5, 0.2491], ["Rh", "1a", 0, 0, 0], ["Rh", "1b", 0.5, 0.5, 0], ["Rh", "2g", 0, 0.5, 0.6197], ["Bi", "1c", 0.5, 0.5, 0.5], ["Bi", "2g", 0, 0.5, 0.8711], ["Sb", "1d", 0, 0, 0.5]], "relaxed_in": "r²SCAN", "starting_structure": "a calculated one from the Alexandria database"}, "values": {"filled_shells": {"Rh 4d": {"electrons_per_atom": 8.6, "centre_eV": -2.32, "lower_mark_eV": -4.1, "upper_mark_eV": -1.0}, "Bi 6s": {"electrons_per_atom": 1.7, "centre_eV": -11.57, "lower_mark_eV": -12.2, "upper_mark_eV": -7.4}, "Bi 6p": {"electrons_per_atom": 3.5, "centre_eV": -3.47, "lower_mark_eV": -5.0, "upper_mark_eV": -0.8}, "Sb 5s": {"electrons_per_atom": 1.6, "centre_eV": -9.82, "lower_mark_eV": -11.2, "upper_mark_eV": -5.2}, "Sb 5p": {"electrons_per_atom": 3.5, "centre_eV": -3.51, "lower_mark_eV": -5.8, "upper_mark_eV": -0.7}}, "states_at_the_fermi_level_per_eV_per_atom": 0.53, "mean_states_per_eV_per_atom_in_ranges_from_the_fermi_level": {"−1.5 to 0 eV": 0.67, "−0.3 to 0 eV": 0.57, "0 to 0.3 eV": 0.61, "0 to 1.5 eV": 0.46}, "shares_at_the_fermi_level_percent": {"Rh 4d": 48, "Bi 6p": 21, "Sr 4d": 13, "Sb 5p": 7, "Bi 6s": 3, "Sb 5s": 1, "the rest": 6}, "states_at_the_fermi_level_per_eV_per_atom_of_its_element": {"Sr 4d": 0.35, "Rh 4d": 0.64, "Bi 6s": 0.048, "Bi 6p": 0.38, "Sb 5s": 0.067, "Sb 5p": 0.37}}, "ground_state": {"method": "r²SCAN", "program": "our DFT code", "energy_above_hull_meV_per_atom": 34, "magnetic_order": "antiferromagnetic", "kind_of_order_is_decided_in_this_method": false}, "notes_on_the_results": {"notes": ["Within 1.5 eV of the Fermi level the density of states, per eV and atom and averaged over about 0.1 eV, is highest (0.95) at the lower end of that range. Within 1.5 eV of the Fermi level it is lowest (0.29) at +1.10 eV.", "The remaining notes are on the crystal's structure and ground state.", "The magnetic order is undecided, since the lowest states are too close to rank with confidence. DFT often gives a metal weak moments that the real one lacks, so this one's may not be real."]}, "run_times": {"this_property": ["Our DFT code, r²SCAN single point with density of states, 2 runs (20 atoms, 192 k-points, 588-point k-mesh for the density of states, spin-polarised): 4.5 to 4.6 min each on 16 vCPUs (AMD EPYC).", "Of these, the runs added for the analysis of the shells (methods run: r²SCAN) used 74 vCPU-minutes.", "Of these, the runs added for the analysis of the Fermi level (methods run: r²SCAN) used 73 vCPU-minutes.", "A calculation may also rest on runs that weren't added for it."]}}